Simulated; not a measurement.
{"material": "amorphous Y₀.₈Si₀.₂O₁.₃₇N₀.₁₅ on GaN", "family": "amorphous insulators on GaN and silicon carbide", "design": {"channel": "GaN", "host": "Y", "guest": "Si", "share": 0.2, "nitrogen": 0.1}, "what": "one periodic stack of amorphous Y₀.₈Si₀.₂O₁.₃₇N₀.₁₅ and GaN(0001), with two interfaces", "formula": "Ga120Y36H18N128O69Si9", "method": "Quenched from the melt with the learned potential PET-MAD, and partly relaxed in r²SCAN with the channel's inner planes held. The barriers use this stack's line-up, HSE06 edges for the channel, and dielectric-dependent PBE0 edges for the vibrating glass. The channel is two mirrored halves, whose backs are capped with hydrogen and face each other across a gap.", "check_against_measurements": {"summary": "Barriers for holes were compared with 18 photoemission values from three groups, mostly of simple oxides on GaN. A change of insulator within one group's values was 0.63 eV off, against 1.03 eV for predicting no change, but among the metal oxides alone it was hardly better than predicting no change. Barriers for electrons failed the same check (1.6 eV off, no better than no change), and oxynitrides, the interface's own dipole and the other properties are unchecked.", "properties": {"barrier for holes": {"bar": "missed, with an error in a change of 0.63 eV, where 0.5 was allowed and predicting no change gives 1.03", "least_change_taken_as_resolved": "0.65 eV"}}, "failed": {"barrier for electrons": "an error in a change of 1.63 eV, against a bar of 0.50 and 1.60 for predicting no change"}}, "known_limit": "Against 12 measured cases on GaN and SiC, ten of this method's conduction edges were within about 0.8 eV, as often high as low. MgO's was about 3 eV too low, and that of an oxide of Al and Ti 1.5 eV too high. So a change in the barrier for electrons between insulators was no better than predicting none.", "caveats": ["By our own rule, a cell is partly crystallised if its cations' strongest Bragg peak is over half a perfect crystal's. Glassy ones have 0.15 to 0.4 of it, and some lie between.", "The hybrid's gaps of these glasses can miss those of real films by about 2 eV either way. Silica's is 9.9 eV against a measured 8.9 (Afanas'ev and Stesmans, 2000), and MgO's barriers on GaN are 2.3 eV for holes and 0.1 for electrons, against a measured 1.2 and 2.8 (Supardan and colleagues, 2019)."], "quench_ps": 13.8, "partly_crystallised": false, "strongest_bragg_peak_of_the_cations": 0.252, "barriers_ev": {"electrons": 1.043, "holes": 1.043}, "r2scan_gap_at_one_k_point_ev": 1.296, "largest_force_left_ev_angstrom": 0.077, "structure_from_learned_potential": {"lattice_angstrom": [[9.567, 5.524, 0.0], [-9.567, 5.524, 0.0], [0.0, 0.0, 47.302]], "sites_fractional": [["Ga", 0.9913, 0.4971, 0.5937], ["Ga", 0.1714, 0.8371, 0.5956], ["Ga", 0.0033, 0.0032, 0.5912], ["Ga", 0.1726, 0.3351, 0.5928], ["Ga", 0.3369, 0.6724, 0.5923], ["Ga", 0.3471, 0.1692, 0.5929], ["Ga", 0.507, 0.5109, 0.5917], ["Ga", 0.672, 0.8382, 0.5967], ["Ga", 0.5014, 0.9987, 0.596], ["Ga", 0.6369, 0.321, 0.593], ["Ga", 0.8368, 0.6715, 0.591], ["Ga", 0.8367, 0.1672, 0.5924], ["N", 0.1618, 0.6653, 0.5809], ["N", 0.3369, 0.9975, 0.5796], ["N", 0.1744, 0.1686, 0.5804], ["N", 0.3356, 0.5045, 0.5794], ["N", 0.5055, 0.837, 0.5801], ["N", 0.4957, 0.343, 0.576], ["N", 0.6728, 0.6757, 0.579], ["N", 0.8361, 0.0023, 0.5792], ["N", 0.6659, 0.1682, 0.5811], ["N", 0.8213, 0.4927, 0.5814], ["N", 0.0058, 0.8366, 0.5787], ["N", 0.0039, 0.336, 0.58], ["Ga", 0.1661, 0.6671, 0.539], ["Ga", 0.3338, 0.9989, 0.5387], ["Ga", 0.1685, 0.1672, 0.5385], ["Ga", 0.3339, 0.5007, 0.5382], ["Ga", 0.5017, 0.8346, 0.539], ["Ga", 0.4997, 0.3346, 0.5365], ["Ga", 0.6672, 0.6685, 0.5382], ["Ga", 0.8327, 0.9991, 0.5383], ["Ga", 0.6658, 0.1663, 0.5388], ["Ga", 0.8312, 0.4984, 0.5387], ["Ga", 0.0018, 0.8341, 0.538], ["Ga", 0.0008, 0.3338, 0.5384], ["N", 0.0, 0.5, 0.5247], ["N", 0.1667, 0.8333, 0.5247], ["N", 0.0, 0.0, 0.5247], ["N", 0.1667, 0.3333, 0.5247], ["N", 0.3333, 0.6667, 0.5247], ["N", 0.3333, 0.1667, 0.5247], ["N", 0.5, 0.5, 0.5247], ["N", 0.6667, 0.8333, 0.5247], ["N", 0.5, 0.0, 0.5247], ["N", 0.6667, 0.3333, 0.5247], ["N", 0.8333, 0.6667, 0.5247], ["N", 0.8333, 0.1667, 0.5247], ["Ga", 0.0, 0.5, 0.4833], ["Ga", 0.1667, 0.8333, 0.4833], ["Ga", 0.0, 0.0, 0.4833], ["Ga", 0.1667, 0.3333, 0.4833], ["Ga", 0.3333, 0.6667, 0.4833], ["Ga", 0.3333, 0.1667, 0.4833], ["Ga", 0.5, 0.5, 0.4833], ["Ga", 0.6667, 0.8333, 0.4833], ["Ga", 0.5, 0.0, 0.4833], ["Ga", 0.6667, 0.3333, 0.4833], ["Ga", 0.8333, 0.6667, 0.4833], ["Ga", 0.8333, 0.1667, 0.4833], ["N", 0.1667, 0.6667, 0.4698], ["N", 0.3333, 1.0, 0.4698], ["N", 0.1667, 0.1667, 0.4698], ["N", 0.3333, 0.5, 0.4698], ["N", 0.5, 0.8333, 0.4698], ["N", 0.5, 0.3333, 0.4698], ["N", 0.6667, 0.6667, 0.4698], ["N", 0.8333, 1.0, 0.4698], ["N", 0.6667, 0.1667, 0.4698], ["N", 0.8333, 0.5, 0.4698], ["N", 0.0, 0.8333, 0.4698], ["N", 1.0, 0.3333, 0.4698], ["Ga", 0.1667, 0.6667, 0.4284], ["Ga", 0.3333, 1.0, 0.4284], ["Ga", 0.1667, 0.1667, 0.4284], ["Ga", 0.3333, 0.5, 0.4284], ["Ga", 0.5, 0.8333, 0.4284], ["Ga", 0.5, 0.3333, 0.4284], ["Ga", 0.6667, 0.6667, 0.4284], ["Ga", 0.8333, 1.0, 0.4284], ["Ga", 0.6667, 0.1667, 0.4284], ["Ga", 0.8333, 0.5, 0.4284], ["Ga", 0.0, 0.8333, 0.4284], ["Ga", 1.0, 0.3333, 0.4284], ["N", 0.0, 0.5, 0.4149], ["N", 0.1667, 0.8333, 0.4149], ["N", 0.0, 0.0, 0.4149], ["N", 0.1667, 0.3333, 0.4149], ["N", 0.3333, 0.6667, 0.4149], ["N", 0.3333, 0.1667, 0.4149], ["N", 0.5, 0.5, 0.4149], ["N", 0.6667, 0.8333, 0.4149], ["N", 0.5, 0.0, 0.4149], ["N", 0.6667, 0.3333, 0.4149], ["N", 0.8333, 0.6667, 0.4149], ["N", 0.8333, 0.1667, 0.4149], ["Ga", 0.0, 0.5, 0.3735], ["Ga", 0.1667, 0.8333, 0.3735], ["Ga", 0.0, 0.0, 0.3735], ["Ga", 0.1667, 0.3333, 0.3735], ["Ga", 0.3333, 0.6667, 0.3735], ["Ga", 0.3333, 0.1667, 0.3735], ["Ga", 0.5, 0.5, 0.3735], ["Ga", 0.6667, 0.8333, 0.3735], ["Ga", 0.5, 0.0, 0.3735], ["Ga", 0.6667, 0.3333, 0.3735], ["Ga", 0.8333, 0.6667, 0.3735], ["Ga", 0.8333, 0.1667, 0.3735], ["N", 0.1667, 0.6667, 0.36], ["N", 0.3333, 1.0, 0.36], ["N", 0.1667, 0.1667, 0.36], ["N", 0.3333, 0.5, 0.36], ["N", 0.5, 0.8333, 0.36], ["N", 0.5, 0.3333, 0.36], ["N", 0.6667, 0.6667, 0.36], ["N", 0.8333, 1.0, 0.36], ["N", 0.6667, 0.1667, 0.36], ["N", 0.8333, 0.5, 0.36], ["N", 0.0, 0.8333, 0.36], ["N", 1.0, 0.3333, 0.36], ["H", 0.3333, 1.0, 0.3384], ["H", 0.1667, 0.1667, 0.3384], ["H", 0.3333, 0.5, 0.3384], ["H", 0.5, 0.8333, 0.3384], ["H", 0.6667, 0.6667, 0.3384], ["H", 0.6667, 0.1667, 0.3384], ["H", 0.8333, 0.5, 0.3384], ["H", 0.0, 0.8333, 0.3384], ["H", 1.0, 0.3333, 0.3384], ["Ga", 0.9987, 0.5015, 0.0078], ["Ga", 0.1764, 0.8477, 0.9971], ["Ga", 0.9878, 0.9893, 0.9991], ["Ga", 0.1748, 0.3289, 0.9974], ["Ga", 0.315, 0.6502, 0.9974], ["Ga", 0.3284, 0.1597, 0.0068], ["Ga", 0.5028, 0.5085, 0.9997], ["Ga", 0.6503, 0.8521, 0.9949], ["Ga", 0.5061, 0.9899, 0.9975], ["Ga", 0.6491, 0.3149, 0.9988], ["Ga", 0.8369, 0.6658, 0.9998], ["Ga", 0.8368, 0.1751, 0.9969], ["N", 0.1619, 0.6735, 0.0138], ["N", 0.346, 0.0023, 0.0148], ["N", 0.1584, 0.1568, 0.0138], ["N", 0.331, 0.4943, 0.0135], ["N", 0.4807, 0.8152, 0.0147], ["N", 0.4952, 0.3342, 0.0137], ["N", 0.672, 0.6787, 0.011], ["N", 0.8278, 0.0044, 0.0117], ["N", 0.6682, 0.1633, 0.013], ["N", 0.8214, 0.4875, 0.0134], ["N", 0.0024, 0.8327, 0.0134], ["N", 0.0076, 0.3351, 0.0128], ["Ga", 0.1695, 0.6704, 0.0552], ["Ga", 0.3354, 0.9982, 0.0556], ["Ga", 0.164, 0.1655, 0.0553], ["Ga", 0.3331, 0.5001, 0.0543], ["Ga", 0.4982, 0.8307, 0.0545], ["Ga", 0.5009, 0.3352, 0.0554], ["Ga", 0.6677, 0.6703, 0.0532], ["Ga", 0.8312, 0.9997, 0.0535], ["Ga", 0.6668, 0.1656, 0.0541], ["Ga", 0.8299, 0.4985, 0.0554], ["Ga", 0.0012, 0.8336, 0.0544], ["Ga", 0.0008, 0.3309, 0.0549], ["N", 0.0, 0.5, 0.0684], ["N", 0.1667, 0.8333, 0.0684], ["N", 0.0, 0.0, 0.0684], ["N", 0.1667, 0.3333, 0.0684], ["N", 0.3333, 0.6667, 0.0684], ["N", 0.3333, 0.1667, 0.0684], ["N", 0.5, 0.5, 0.0684], ["N", 0.6667, 0.8333, 0.0684], ["N", 0.5, 0.0, 0.0684], ["N", 0.6667, 0.3333, 0.0684], ["N", 0.8333, 0.6667, 0.0684], ["N", 0.8333, 0.1667, 0.0684], ["Ga", 0.0, 0.5, 0.1098], ["Ga", 0.1667, 0.8333, 0.1098], ["Ga", 0.0, 0.0, 0.1098], ["Ga", 0.1667, 0.3333, 0.1098], ["Ga", 0.3333, 0.6667, 0.1098], ["Ga", 0.3333, 0.1667, 0.1098], ["Ga", 0.5, 0.5, 0.1098], ["Ga", 0.6667, 0.8333, 0.1098], ["Ga", 0.5, 0.0, 0.1098], ["Ga", 0.6667, 0.3333, 0.1098], ["Ga", 0.8333, 0.6667, 0.1098], ["Ga", 0.8333, 0.1667, 0.1098], ["N", 0.1667, 0.6667, 0.1233], ["N", 0.3333, 1.0, 0.1233], ["N", 0.1667, 0.1667, 0.1233], ["N", 0.3333, 0.5, 0.1233], ["N", 0.5, 0.8333, 0.1233], ["N", 0.5, 0.3333, 0.1233], ["N", 0.6667, 0.6667, 0.1233], ["N", 0.8333, 1.0, 0.1233], ["N", 0.6667, 0.1667, 0.1233], ["N", 0.8333, 0.5, 0.1233], ["N", 0.0, 0.8333, 0.1233], ["N", 1.0, 0.3333, 0.1233], ["Ga", 0.1667, 0.6667, 0.1647], ["Ga", 0.3333, 1.0, 0.1647], ["Ga", 0.1667, 0.1667, 0.1647], ["Ga", 0.3333, 0.5, 0.1647], ["Ga", 0.5, 0.8333, 0.1647], ["Ga", 0.5, 0.3333, 0.1647], ["Ga", 0.6667, 0.6667, 0.1647], ["Ga", 0.8333, 1.0, 0.1647], ["Ga", 0.6667, 0.1667, 0.1647], ["Ga", 0.8333, 0.5, 0.1647], ["Ga", 0.0, 0.8333, 0.1647], ["Ga", 1.0, 0.3333, 0.1647], ["N", 0.0, 0.5, 0.1783], ["N", 0.1667, 0.8333, 0.1783], ["N", 0.0, 0.0, 0.1783], ["N", 0.1667, 0.3333, 0.1783], ["N", 0.3333, 0.6667, 0.1783], ["N", 0.3333, 0.1667, 0.1783], ["N", 0.5, 0.5, 0.1783], ["N", 0.6667, 0.8333, 0.1783], ["N", 0.5, 0.0, 0.1783], ["N", 0.6667, 0.3333, 0.1783], ["N", 0.8333, 0.6667, 0.1783], ["N", 0.8333, 0.1667, 0.1783], ["Ga", 0.0, 0.5, 0.2196], ["Ga", 0.1667, 0.8333, 0.2196], ["Ga", 0.0, 0.0, 0.2196], ["Ga", 0.1667, 0.3333, 0.2196], ["Ga", 0.3333, 0.6667, 0.2196], ["Ga", 0.3333, 0.1667, 0.2196], ["Ga", 0.5, 0.5, 0.2196], ["Ga", 0.6667, 0.8333, 0.2196], ["Ga", 0.5, 0.0, 0.2196], ["Ga", 0.6667, 0.3333, 0.2196], ["Ga", 0.8333, 0.6667, 0.2196], ["Ga", 0.8333, 0.1667, 0.2196], ["N", 0.1667, 0.6667, 0.2332], ["N", 0.3333, 1.0, 0.2332], ["N", 0.1667, 0.1667, 0.2332], ["N", 0.3333, 0.5, 0.2332], ["N", 0.5, 0.8333, 0.2332], ["N", 0.5, 0.3333, 0.2332], ["N", 0.6667, 0.6667, 0.2332], ["N", 0.8333, 1.0, 0.2332], ["N", 0.6667, 0.1667, 0.2332], ["N", 0.8333, 0.5, 0.2332], ["N", 0.0, 0.8333, 0.2332], ["N", 1.0, 0.3333, 0.2332], ["H", 0.3333, 1.0, 0.2547], ["H", 0.1667, 0.1667, 0.2547], ["H", 0.3333, 0.5, 0.2547], ["H", 0.5, 0.8333, 0.2547], ["H", 0.6667, 0.6667, 0.2547], ["H", 0.6667, 0.1667, 0.2547], ["H", 0.8333, 0.5, 0.2547], ["H", 0.0, 0.8333, 0.2547], ["H", 1.0, 0.3333, 0.2547], ["O", 0.9691, 0.473, 0.6337], ["Y", 0.759, 0.7732, 0.8293], ["O", 0.6029, 0.3809, 0.7299], ["Y", 0.8512, 0.0199, 0.6618], ["O", 0.1128, 0.6911, 0.9194], ["N", 0.0402, 0.5749, 0.8656], ["Y", 0.6969, 0.6696, 0.6593], ["Y", 0.6883, 0.1529, 0.9286], ["O", 0.2104, 0.8656, 0.7007], ["Y", 0.3738, 0.329, 0.6505], ["Y", 0.7573, 0.8776, 0.7345], ["N", 0.2265, 0.925, 0.96], ["Y", 0.7987, 0.0784, 0.8599], ["Y", 0.1651, 0.5047, 0.6506], ["N", 0.2454, 0.5936, 0.9597], ["O", 0.9435, 0.7134, 0.7322], ["O", 0.6505, 0.3794, 0.8524], ["Y", 0.3428, 0.4844, 0.9325], ["Y", 0.069, 0.7404, 0.8283], ["Y", 0.4626, 0.3941, 0.8681], ["N", 0.4601, 0.2156, 0.6271], ["O", 0.5068, 0.9854, 0.6353], ["O", 0.9741, 0.928, 0.7601], ["Si", 0.5363, 0.657, 0.7722], ["O", 0.4762, 0.7008, 0.916], ["Y", 0.0296, 0.0917, 0.8011], ["O", 0.8843, 0.2405, 0.9587], ["N", 0.191, 0.6122, 0.7423], ["O", 0.8423, 0.167, 0.6314], ["Y", 0.0159, 0.8272, 0.9364], ["O", 0.806, 0.192, 0.6877], ["Y", 0.4695, 0.9915, 0.871], ["O", 0.1106, 0.8364, 0.8762], ["Si", 0.3628, 0.0833, 0.8248], ["O", 0.526, 0.7722, 0.7517], ["O", 0.3267, 0.1633, 0.8493], ["O", 0.5171, 0.4596, 0.688], ["O", 0.4521, 0.0525, 0.7518], ["O", 0.9645, 0.8385, 0.6756], ["O", 0.3212, 0.6398, 0.6904], ["O", 0.2828, 0.1619, 0.6832], ["O", 0.6807, 0.6595, 0.7624], ["O", 0.809, 0.0381, 0.909], ["O", 0.8097, 0.4086, 0.9177], ["O", 0.0444, 0.9304, 0.8221], ["Y", 0.0869, 0.0212, 0.8669], ["Y", 0.1988, 0.4902, 0.7793], ["Si", 0.6804, 0.2934, 0.8289], ["O", 0.2018, 0.3879, 0.7167], ["Y", 0.6347, 0.154, 0.72], ["O", 0.954, 0.9615, 0.9606], ["Y", 0.4203, 0.6716, 0.8484], ["O", 0.3259, 0.1228, 0.7939], ["Si", 0.0163, 0.8062, 0.7608], ["O", 0.5886, 0.8865, 0.8586], ["O", 0.7807, 0.5221, 0.6839], ["O", 0.3996, 0.4992, 0.7648], ["O", 0.0538, 0.48, 0.6933], ["O", 0.8109, 0.2632, 0.8314], ["O", 0.4929, 0.9612, 0.6953], ["O", 0.4453, 0.0286, 0.9158], ["Y", 0.7997, 0.1913, 0.7849], ["Y", 0.957, 0.2514, 0.7232], ["O", 0.0253, 0.2717, 0.7739], ["O", 0.5962, 0.6314, 0.8612], ["Y", 0.3725, 0.8096, 0.9374], ["O", 0.8736, 0.6388, 0.9628], ["O", 0.0418, 0.1886, 0.8454], ["O", 0.8521, 0.6504, 0.8373], ["O", 0.0035, 0.992, 0.6315], ["Si", 0.1467, 0.7135, 0.8856], ["O", 0.5161, 0.5172, 0.9611], ["Y", 0.0161, 0.6716, 0.6931], ["O", 0.533, 0.1385, 0.827], ["Y", 0.0198, 0.4715, 0.9376], ["O", 0.2137, 0.5558, 0.8212], ["N", 0.5818, 0.9445, 0.964], ["O", 0.5339, 0.5226, 0.6307], ["Y", 0.675, 0.4837, 0.9397], ["N", 0.1662, 0.8615, 0.6359], ["O", 0.7931, 0.6734, 0.9094], ["Si", 0.3182, 0.0606, 0.7626], ["O", 0.1958, 0.3441, 0.6327], ["O", 0.9561, 0.0627, 0.707], ["O", 0.2019, 0.2887, 0.9602], ["O", 0.139, 0.0643, 0.9128], ["O", 0.3133, 0.4642, 0.8686], ["Y", 0.3453, 0.1312, 0.936], ["O", 0.7534, 0.0699, 0.7441], ["Y", 0.7738, 0.2915, 0.6522], ["Y", 0.7797, 0.5007, 0.7624], ["O", 0.815, 0.016, 0.8067], ["O", 0.3124, 0.7649, 0.881], ["O", 0.1918, 0.8955, 0.7593], ["O", 0.3025, 0.9203, 0.8302], ["Y", 0.0069, 0.1477, 0.9342], ["O", 0.3359, 0.6746, 0.6314], ["O", 0.8551, 0.9071, 0.8653], ["Y", 0.6866, 0.796, 0.8993], ["O", 0.5903, 0.2677, 0.9604], ["O", 0.5917, 0.2584, 0.6824], ["O", 0.9709, 0.6847, 0.784], ["O", 0.8234, 0.3369, 0.7451], ["N", 0.6847, 0.8407, 0.6362], ["Y", 0.1012, 0.4046, 0.8613], ["O", 0.8739, 0.7075, 0.63], ["O", 0.2751, 0.1541, 0.7432], ["O", 0.6741, 0.151, 0.8817], ["O", 0.0924, 0.3672, 0.9097], ["O", 0.6854, 0.8189, 0.6916], ["O", 0.4621, 0.3575, 0.912], ["Si", 0.0133, 0.8536, 0.6419], ["Y", 0.3844, 0.3687, 0.7283], ["Y", 0.1202, 0.009, 0.7088], ["O", 0.5359, 0.6855, 0.8056], ["Y", 0.3582, 0.8312, 0.7307], ["O", 0.7013, 0.3499, 0.7962], ["Y", 0.8302, 0.5426, 0.8776], ["Si", 0.6295, 0.4084, 0.6959], ["Y", 0.367, 0.025, 0.6617], ["Y", 0.5017, 0.816, 0.6614], ["Si", 0.2, 0.5366, 0.7128]]}, "structure_after_r2scan": {"lattice_angstrom": [[9.567, 5.524, 0.0], [-9.567, 5.524, 0.0], [0.0, 0.0, 47.302]], "sites_fractional": [["Ga", 0.9957, 0.4986, 0.593], ["Ga", 0.1708, 0.8351, 0.5967], ["Ga", 0.0036, 0.0032, 0.5918], ["Ga", 0.1706, 0.3348, 0.593], ["Ga", 0.3401, 0.6722, 0.5921], ["Ga", 0.3383, 0.1651, 0.5945], ["Ga", 0.5063, 0.5066, 0.5932], ["Ga", 0.6711, 0.8371, 0.5971], ["Ga", 0.4991, 0.9981, 0.5963], ["Ga", 0.6607, 0.3328, 0.5851], ["Ga", 0.8369, 0.6737, 0.591], ["Ga", 0.8382, 0.1666, 0.5935], ["N", 0.1654, 0.6661, 0.5808], ["N", 0.3355, 0.9968, 0.5801], ["N", 0.171, 0.169, 0.5799], ["N", 0.3371, 0.5025, 0.5796], ["N", 0.5067, 0.8386, 0.58], ["N", 0.4983, 0.3375, 0.5778], ["N", 0.6704, 0.6722, 0.5794], ["N", 0.8361, 0.0017, 0.5797], ["N", 0.6676, 0.167, 0.5809], ["N", 0.8317, 0.5017, 0.5794], ["N", 0.0065, 0.8371, 0.579], ["N", 0.0025, 0.335, 0.5797], ["Ga", 0.1671, 0.668, 0.5391], ["Ga", 0.3333, 0.9987, 0.5392], ["Ga", 0.1675, 0.167, 0.5386], ["Ga", 0.3338, 0.5004, 0.5384], ["Ga", 0.5019, 0.8346, 0.5391], ["Ga", 0.4972, 0.3339, 0.5371], ["Ga", 0.6666, 0.6682, 0.5385], ["Ga", 0.8329, 0.9989, 0.5387], ["Ga", 0.666, 0.1637, 0.5381], ["Ga", 0.8349, 0.502, 0.5373], ["Ga", 0.0024, 0.8348, 0.5382], ["Ga", 0.0008, 0.3334, 0.5385], ["N", 0.0, 0.5, 0.5247], ["N", 0.1667, 0.8333, 0.5247], ["N", 0.0, 0.0, 0.5247], ["N", 0.1667, 0.3333, 0.5247], ["N", 0.3333, 0.6667, 0.5247], ["N", 0.3333, 0.1667, 0.5247], ["N", 0.5, 0.5, 0.5247], ["N", 0.6667, 0.8333, 0.5247], ["N", 0.5, 0.0, 0.5247], ["N", 0.6667, 0.3333, 0.5247], ["N", 0.8333, 0.6667, 0.5247], ["N", 0.8333, 0.1667, 0.5247], ["Ga", 0.0, 0.5, 0.4833], ["Ga", 0.1667, 0.8333, 0.4833], ["Ga", 0.0, 0.0, 0.4833], ["Ga", 0.1667, 0.3333, 0.4833], ["Ga", 0.3333, 0.6667, 0.4833], ["Ga", 0.3333, 0.1667, 0.4833], ["Ga", 0.5, 0.5, 0.4833], ["Ga", 0.6667, 0.8333, 0.4833], ["Ga", 0.5, 0.0, 0.4833], ["Ga", 0.6667, 0.3333, 0.4833], ["Ga", 0.8333, 0.6667, 0.4833], ["Ga", 0.8333, 0.1667, 0.4833], ["N", 0.1667, 0.6667, 0.4698], ["N", 0.3333, 1.0, 0.4698], ["N", 0.1667, 0.1667, 0.4698], ["N", 0.3333, 0.5, 0.4698], ["N", 0.5, 0.8333, 0.4698], ["N", 0.5, 0.3333, 0.4698], ["N", 0.6667, 0.6667, 0.4698], ["N", 0.8333, 1.0, 0.4698], ["N", 0.6667, 0.1667, 0.4698], ["N", 0.8333, 0.5, 0.4698], ["N", 0.0, 0.8333, 0.4698], ["N", 1.0, 0.3333, 0.4698], ["Ga", 0.1667, 0.6667, 0.4284], ["Ga", 0.3333, 1.0, 0.4284], ["Ga", 0.1667, 0.1667, 0.4284], ["Ga", 0.3333, 0.5, 0.4284], ["Ga", 0.5, 0.8333, 0.4284], ["Ga", 0.5, 0.3333, 0.4284], ["Ga", 0.6667, 0.6667, 0.4284], ["Ga", 0.8333, 1.0, 0.4284], ["Ga", 0.6667, 0.1667, 0.4284], ["Ga", 0.8333, 0.5, 0.4284], ["Ga", 0.0, 0.8333, 0.4284], ["Ga", 1.0, 0.3333, 0.4284], ["N", 0.0, 0.5, 0.4149], ["N", 0.1667, 0.8333, 0.4149], ["N", 0.0, 0.0, 0.4149], ["N", 0.1667, 0.3333, 0.4149], ["N", 0.3333, 0.6667, 0.4149], ["N", 0.3333, 0.1667, 0.4149], ["N", 0.5, 0.5, 0.4149], ["N", 0.6667, 0.8333, 0.4149], ["N", 0.5, 0.0, 0.4149], ["N", 0.6667, 0.3333, 0.4149], ["N", 0.8333, 0.6667, 0.4149], ["N", 0.8333, 0.1667, 0.4149], ["Ga", 0.0, 0.5, 0.3735], ["Ga", 0.1667, 0.8333, 0.3735], ["Ga", 0.0, 0.0, 0.3735], ["Ga", 0.1667, 0.3333, 0.3735], ["Ga", 0.3333, 0.6667, 0.3735], ["Ga", 0.3333, 0.1667, 0.3735], ["Ga", 0.5, 0.5, 0.3735], ["Ga", 0.6667, 0.8333, 0.3735], ["Ga", 0.5, 0.0, 0.3735], ["Ga", 0.6667, 0.3333, 0.3735], ["Ga", 0.8333, 0.6667, 0.3735], ["Ga", 0.8333, 0.1667, 0.3735], ["N", 0.1667, 0.6667, 0.36], ["N", 0.3333, 1.0, 0.36], ["N", 0.1667, 0.1667, 0.36], ["N", 0.3333, 0.5, 0.36], ["N", 0.5, 0.8333, 0.36], ["N", 0.5, 0.3333, 0.36], ["N", 0.6667, 0.6667, 0.36], ["N", 0.8333, 1.0, 0.36], ["N", 0.6667, 0.1667, 0.36], ["N", 0.8333, 0.5, 0.36], ["N", 0.0, 0.8333, 0.36], ["N", 1.0, 0.3333, 0.36], ["H", 0.3333, 1.0, 0.3384], ["H", 0.1667, 0.1667, 0.3384], ["H", 0.3333, 0.5, 0.3384], ["H", 0.5, 0.8333, 0.3384], ["H", 0.6667, 0.6667, 0.3384], ["H", 0.6667, 0.1667, 0.3384], ["H", 0.8333, 0.5, 0.3384], ["H", 0.0, 0.8333, 0.3384], ["H", 1.0, 0.3333, 0.3384], ["Ga", 0.9992, 0.5019, 0.0073], ["Ga", 0.1764, 0.8474, 0.9973], ["Ga", 0.9877, 0.9891, 0.9994], ["Ga", 0.1739, 0.3286, 0.9976], ["Ga", 0.3146, 0.6495, 0.9975], ["Ga", 0.3285, 0.1599, 0.0067], ["Ga", 0.5023, 0.5076, 0.0], ["Ga", 0.6503, 0.852, 0.9949], ["Ga", 0.506, 0.9892, 0.9978], ["Ga", 0.6489, 0.3143, 0.9991], ["Ga", 0.8362, 0.6657, 0.0002], ["Ga", 0.837, 0.175, 0.9972], ["N", 0.1623, 0.6732, 0.0139], ["N", 0.3457, 0.0024, 0.0147], ["N", 0.1583, 0.1566, 0.0138], ["N", 0.3308, 0.4938, 0.0136], ["N", 0.4811, 0.815, 0.0148], ["N", 0.4953, 0.3339, 0.0138], ["N", 0.6714, 0.6782, 0.0112], ["N", 0.8276, 0.0041, 0.0118], ["N", 0.6682, 0.163, 0.0132], ["N", 0.8216, 0.4873, 0.0133], ["N", 0.0021, 0.8323, 0.0136], ["N", 0.0075, 0.3355, 0.0128], ["Ga", 0.1694, 0.6704, 0.055], ["Ga", 0.3356, 0.9983, 0.0554], ["Ga", 0.1639, 0.1654, 0.0552], ["Ga", 0.3331, 0.5, 0.0543], ["Ga", 0.4981, 0.8306, 0.0546], ["Ga", 0.5008, 0.3351, 0.0553], ["Ga", 0.6676, 0.6706, 0.0532], ["Ga", 0.831, 0.9997, 0.0535], ["Ga", 0.6667, 0.1655, 0.0542], ["Ga", 0.83, 0.4984, 0.0552], ["Ga", 0.0012, 0.8336, 0.0544], ["Ga", 0.0009, 0.3312, 0.0548], ["N", 0.0, 0.5, 0.0684], ["N", 0.1667, 0.8333, 0.0684], ["N", 0.0, 0.0, 0.0684], ["N", 0.1667, 0.3333, 0.0684], ["N", 0.3333, 0.6667, 0.0684], ["N", 0.3333, 0.1667, 0.0684], ["N", 0.5, 0.5, 0.0684], ["N", 0.6667, 0.8333, 0.0684], ["N", 0.5, 0.0, 0.0684], ["N", 0.6667, 0.3333, 0.0684], ["N", 0.8333, 0.6667, 0.0684], ["N", 0.8333, 0.1667, 0.0684], ["Ga", 0.0, 0.5, 0.1098], ["Ga", 0.1667, 0.8333, 0.1098], ["Ga", 0.0, 0.0, 0.1098], ["Ga", 0.1667, 0.3333, 0.1098], ["Ga", 0.3333, 0.6667, 0.1098], ["Ga", 0.3333, 0.1667, 0.1098], ["Ga", 0.5, 0.5, 0.1098], ["Ga", 0.6667, 0.8333, 0.1098], ["Ga", 0.5, 0.0, 0.1098], ["Ga", 0.6667, 0.3333, 0.1098], ["Ga", 0.8333, 0.6667, 0.1098], ["Ga", 0.8333, 0.1667, 0.1098], ["N", 0.1667, 0.6667, 0.1233], ["N", 0.3333, 1.0, 0.1233], ["N", 0.1667, 0.1667, 0.1233], ["N", 0.3333, 0.5, 0.1233], ["N", 0.5, 0.8333, 0.1233], ["N", 0.5, 0.3333, 0.1233], ["N", 0.6667, 0.6667, 0.1233], ["N", 0.8333, 1.0, 0.1233], ["N", 0.6667, 0.1667, 0.1233], ["N", 0.8333, 0.5, 0.1233], ["N", 0.0, 0.8333, 0.1233], ["N", 1.0, 0.3333, 0.1233], ["Ga", 0.1667, 0.6667, 0.1647], ["Ga", 0.3333, 1.0, 0.1647], ["Ga", 0.1667, 0.1667, 0.1647], ["Ga", 0.3333, 0.5, 0.1647], ["Ga", 0.5, 0.8333, 0.1647], ["Ga", 0.5, 0.3333, 0.1647], ["Ga", 0.6667, 0.6667, 0.1647], ["Ga", 0.8333, 1.0, 0.1647], ["Ga", 0.6667, 0.1667, 0.1647], ["Ga", 0.8333, 0.5, 0.1647], ["Ga", 0.0, 0.8333, 0.1647], ["Ga", 1.0, 0.3333, 0.1647], ["N", 0.0, 0.5, 0.1783], ["N", 0.1667, 0.8333, 0.1783], ["N", 0.0, 0.0, 0.1783], ["N", 0.1667, 0.3333, 0.1783], ["N", 0.3333, 0.6667, 0.1783], ["N", 0.3333, 0.1667, 0.1783], ["N", 0.5, 0.5, 0.1783], ["N", 0.6667, 0.8333, 0.1783], ["N", 0.5, 0.0, 0.1783], ["N", 0.6667, 0.3333, 0.1783], ["N", 0.8333, 0.6667, 0.1783], ["N", 0.8333, 0.1667, 0.1783], ["Ga", 0.0, 0.5, 0.2196], ["Ga", 0.1667, 0.8333, 0.2196], ["Ga", 0.0, 0.0, 0.2196], ["Ga", 0.1667, 0.3333, 0.2196], ["Ga", 0.3333, 0.6667, 0.2196], ["Ga", 0.3333, 0.1667, 0.2196], ["Ga", 0.5, 0.5, 0.2196], ["Ga", 0.6667, 0.8333, 0.2196], ["Ga", 0.5, 0.0, 0.2196], ["Ga", 0.6667, 0.3333, 0.2196], ["Ga", 0.8333, 0.6667, 0.2196], ["Ga", 0.8333, 0.1667, 0.2196], ["N", 0.1667, 0.6667, 0.2332], ["N", 0.3333, 1.0, 0.2332], ["N", 0.1667, 0.1667, 0.2332], ["N", 0.3333, 0.5, 0.2332], ["N", 0.5, 0.8333, 0.2332], ["N", 0.5, 0.3333, 0.2332], ["N", 0.6667, 0.6667, 0.2332], ["N", 0.8333, 1.0, 0.2332], ["N", 0.6667, 0.1667, 0.2332], ["N", 0.8333, 0.5, 0.2332], ["N", 0.0, 0.8333, 0.2332], ["N", 1.0, 0.3333, 0.2332], ["H", 0.3333, 1.0, 0.2547], ["H", 0.1667, 0.1667, 0.2547], ["H", 0.3333, 0.5, 0.2547], ["H", 0.5, 0.8333, 0.2547], ["H", 0.6667, 0.6667, 0.2547], ["H", 0.6667, 0.1667, 0.2547], ["H", 0.8333, 0.5, 0.2547], ["H", 0.0, 0.8333, 0.2547], ["H", 1.0, 0.3333, 0.2547], ["O", 0.9671, 0.4759, 0.6323], ["Y", 0.7604, 0.7686, 0.8294], ["O", 0.5965, 0.3649, 0.7292], ["Y", 0.8478, 0.0161, 0.6628], ["O", 0.1066, 0.6861, 0.9194], ["N", 0.0416, 0.5708, 0.8658], ["Y", 0.6895, 0.6646, 0.6601], ["Y", 0.6875, 0.15, 0.9289], ["O", 0.2052, 0.8693, 0.7018], ["Y", 0.3513, 0.328, 0.6536], ["Y", 0.7478, 0.8708, 0.7349], ["N", 0.2249, 0.9241, 0.9603], ["Y", 0.7979, 0.0735, 0.8602], ["Y", 0.1643, 0.5169, 0.65], ["N", 0.2433, 0.5914, 0.96], ["O", 0.9399, 0.7072, 0.7329], ["O", 0.6507, 0.3752, 0.8532], ["Y", 0.343, 0.4807, 0.9325], ["Y", 0.0675, 0.7346, 0.8284], ["Y", 0.4623, 0.3907, 0.8683], ["N", 0.3826, 0.1831, 0.6319], ["O", 0.4991, 0.9888, 0.6354], ["O", 0.9664, 0.9203, 0.7603], ["Si", 0.5308, 0.6446, 0.7718], ["O", 0.4777, 0.6969, 0.9171], ["Y", 0.0261, 0.0873, 0.8012], ["O", 0.8837, 0.2377, 0.9588], ["N", 0.1816, 0.6074, 0.7417], ["O", 0.8381, 0.1663, 0.6324], ["Y", 0.0146, 0.825, 0.9368], ["O", 0.8025, 0.1861, 0.689], ["Y", 0.4688, 0.986, 0.8717], ["O", 0.1139, 0.8337, 0.8759], ["Si", 0.3658, 0.0767, 0.826], ["O", 0.5185, 0.7621, 0.7522], ["O", 0.3302, 0.1539, 0.8512], ["O", 0.5186, 0.4614, 0.6887], ["O", 0.4434, 0.0468, 0.7523], ["O", 0.9572, 0.834, 0.676], ["O", 0.3122, 0.6395, 0.6899], ["O", 0.2808, 0.1789, 0.6905], ["O", 0.6746, 0.6487, 0.7611], ["O", 0.8077, 0.0339, 0.9093], ["O", 0.8077, 0.4043, 0.9185], ["O", 0.0404, 0.9246, 0.8221], ["Y", 0.0855, 0.0157, 0.8669], ["Y", 0.1951, 0.4844, 0.7785], ["Si", 0.6813, 0.2901, 0.8297], ["O", 0.195, 0.3854, 0.7165], ["Y", 0.6279, 0.1507, 0.7206], ["O", 0.9536, 0.9605, 0.961], ["Y", 0.4212, 0.6672, 0.8477], ["O", 0.3274, 0.1185, 0.7957], ["Si", 0.008, 0.7979, 0.7618], ["O", 0.5877, 0.8811, 0.8595], ["O", 0.7797, 0.5148, 0.684], ["O", 0.3929, 0.4881, 0.7647], ["O", 0.0459, 0.4767, 0.6922], ["O", 0.8128, 0.2613, 0.8321], ["O", 0.488, 0.9579, 0.6964], ["O", 0.4456, 0.026, 0.9162], ["Y", 0.7934, 0.1836, 0.7856], ["Y", 0.9511, 0.2454, 0.7247], ["O", 0.0197, 0.2654, 0.7741], ["O", 0.595, 0.6274, 0.8614], ["Y", 0.372, 0.805, 0.9373], ["O", 0.8702, 0.6383, 0.9632], ["O", 0.0422, 0.1824, 0.8454], ["O", 0.853, 0.6476, 0.8387], ["O", 0.0001, 0.9862, 0.6319], ["Si", 0.1468, 0.7097, 0.8858], ["O", 0.514, 0.5128, 0.9616], ["Y", 0.0149, 0.6723, 0.6939], ["O", 0.5363, 0.133, 0.8277], ["Y", 0.019, 0.4661, 0.9368], ["O", 0.2144, 0.5487, 0.8207], ["N", 0.5805, 0.9435, 0.9643], ["O", 0.5271, 0.5118, 0.6318], ["Y", 0.6739, 0.4815, 0.9401], ["N", 0.1547, 0.8432, 0.6373], ["O", 0.791, 0.6687, 0.9097], ["Si", 0.3102, 0.0526, 0.7644], ["O", 0.1825, 0.3486, 0.6327], ["O", 0.9462, 0.055, 0.7081], ["O", 0.1988, 0.288, 0.9604], ["O", 0.1352, 0.0581, 0.9129], ["O", 0.3135, 0.461, 0.8684], ["Y", 0.3442, 0.1275, 0.9356], ["O", 0.7437, 0.0625, 0.7448], ["Y", 0.7862, 0.3006, 0.6552], ["Y", 0.7722, 0.4922, 0.7622], ["O", 0.8124, 0.0115, 0.8073], ["O", 0.3129, 0.7601, 0.8826], ["O", 0.1839, 0.8865, 0.762], ["O", 0.3044, 0.9129, 0.8305], ["Y", 0.0057, 0.1442, 0.9341], ["O", 0.3422, 0.6778, 0.6309], ["O", 0.8544, 0.9027, 0.8656], ["Y", 0.6855, 0.7917, 0.8992], ["O", 0.5887, 0.2658, 0.9608], ["O", 0.5889, 0.2546, 0.6806], ["O", 0.9577, 0.676, 0.785], ["O", 0.8188, 0.3292, 0.746], ["N", 0.681, 0.8386, 0.6365], ["Y", 0.1018, 0.4008, 0.8605], ["O", 0.8646, 0.7021, 0.6301], ["O", 0.2584, 0.1439, 0.7469], ["O", 0.6732, 0.1464, 0.8821], ["O", 0.0905, 0.3611, 0.9092], ["O", 0.6786, 0.8167, 0.6914], ["O", 0.4603, 0.3562, 0.9122], ["Si", 0.0058, 0.8453, 0.6424], ["Y", 0.3718, 0.3503, 0.7271], ["Y", 0.1104, 0.0042, 0.7116], ["O", 0.5373, 0.6754, 0.8055], ["Y", 0.3541, 0.8258, 0.7313], ["O", 0.7, 0.3466, 0.797], ["Y", 0.8314, 0.5387, 0.8784], ["Si", 0.625, 0.4023, 0.6954], ["Y", 0.355, 0.0236, 0.6626], ["Y", 0.4992, 0.8207, 0.6618], ["Si", 0.1914, 0.5323, 0.7122]]}, "definitions": "The barrier for holes is the channel's valence edge less the insulator's, and that for electrons is the insulator's conduction edge less the channel's. By our own rule, the glass's valence edge passes over one filled level for every 20 anions, which in oxides usually puts it 0.2 to 0.7 eV under the highest, and with nitrogen can put it further. Its conduction edge passes over up to as many empty levels that are spread over fewer than ten atoms.", "run_times": ["r²SCAN and HSE06 on the channel's crystal (4 atoms): 11 s on 16 vCPUs (Intel Xeon).", "melt, quench and vibrations of the glass with PET-MAD, 6 runs (101 atoms): 1,606 to 2,241 s each on 4 vCPUs (AMD EPYC).", "r²SCAN relaxation of the glass in the DFT code, 6 runs (101 atoms): 169 to 1,424 s each on 16 vCPUs (Intel Xeon).", "levels of the glass in the DFT code, once with HSE06 and twice with dielectric-dependent PBE0, 6 runs (101 atoms): 273 to 439 s each on 16 vCPUs (Intel Xeon).", "melt and quench of the insulator on the channel with PET-MAD, 10 runs (290 atoms): 866 to 1,976 s each on 16 vCPUs (AMD EPYC, Intel Xeon).", "r²SCAN relaxation of the stack in the DFT code, 10 runs (380 atoms): 335 to 1,634 s each on 16 vCPUs (Intel Xeon)."]}